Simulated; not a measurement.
{"formula": "Fe2Ni6Ga", "space_group": "C2/m", "property": "magnetic moments under pressure", "method": {"name": "r²SCAN, from cells of slightly less and more volume with the shape and atoms relaxed, at 0 K", "program": "dft", "known_error": "In our tests of r²SCAN on three strongly magnetic metals, the net moment's fall with pressure was within 12% of the measured one in two of them, but three times too small in YFe₂, and in 29 crystals whose d ln m/d ln V was 1 or more, another meta-GGA found no magnetic order in half, and typically differed by a factor of two in the rest."}, "notes": ["The remaining notes are on the crystal's structure and ground state.", "r²SCAN puts the magnetic metals Cr, Fe and Co too low in energy beside many of their compounds, so one that has been made can seem unstable, most of all where that element is among its competing phases.", "r²SCAN can give a metal moments that are too large, or that the real one lacks, and can choose the wrong order."], "structure": {"cell": {"a": 7.771, "b": 3.593, "c": 7.463, "beta": 106.08}, "sites": [["Fe", "4i", 0.3197, 0, 0.7645], ["Ni", "4i", 0.0048, 0, 0.3344], ["Ni", "4i", 0.3359, 0, 0.447], ["Ni", "4i", 0.3387, 0, 0.1115], ["Ga", "2a", 0, 0, 0]], "relaxed_in": "r²SCAN", "starting_structure": "a calculated one from the Alexandria database"}, "values": {"log_moment_slope_with_log_volume": 0.65, "hydrostatic_bulk_modulus_GPa": 195}, "ground_state": {"method": "r²SCAN", "program": "dft", "energy_above_hull_meV_per_atom": 45, "magnetic_order": "ferromagnetic"}, "notes_on_the_results": {"notes": ["With 2% less and more volume (steps of 0.02 in ln V), and the shape and atoms relaxed, in the same magnetic order, the pressure changes by +4.09 and −3.73 GPa, which is a bulk modulus of 195 GPa. Each 1% of volume changes a by 0.29%, b by 0.36% and c by 0.33%, and the angles too.", "The integral of the spin density's size, which is 1.25 μB per atom, changes by −1.33% when squeezed and by +1.26% when stretched, so d ln m/d ln V is 0.65. The net moment changes by −0.115 and +0.106 μB per formula unit."]}, "run_times": {"this_property": ["r²SCAN relaxation in a fixed cell, 9 runs (9 atoms, 960 k-points, spin-polarised): from 28 s to 95 s (both of those: 3 steps) on 16 vCPUs, summing to 8.3 min."]}}